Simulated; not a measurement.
{"what": "The least recoil energy that knocks HfF₂ off a surface, as in sputtering and in the ion step of plasma atomic layer etching", "surface": "a rearranged form of bare monoclinic HfO₂(001), then modified (O replaced by 2 F: 3 in the cell, or 2.8 per nm²)", "kick": "It's given to the group HfF₂, led by its Hf, with ligands that it shared with its neighbours, along the outward normal. All its atoms get the same velocity, whereas a real collision usually hits one. Of a recoil of the Hf alone, only 82% would be the motion of the group as a whole, so its threshold could be quite different.", "series": "Other records change the material, its ending, the modifier, its coverage, the kicked atoms or the angle.", "method": "Born–Oppenheimer molecular dynamics in plane-wave PAW DFT, with r²SCAN in VASP, a cutoff of 400 eV and no dipole correction. It has Γ alone, Gaussian smearing of 0.08 eV, whose free energy it follows, and the PAW files F, Hf_pv and O.", "search": "The kicked atoms are given one common velocity, and the rest start still, at 0 K. Velocity Verlet moves them on VASP's forces, with no thermostat and a time step that keeps each move under about 0.1 Å. As bonds stretch, the electrons are solved again from spin-polarised starts, and a lower state is taken. A trial near the threshold then goes back to about where that state became the lower. The energy that it still gains is added to the outward motion of the kicked atoms and their ligands. A trial ends once the leading atom has turned back, or has come clear, with whatever it carries, by 2.5 Å more than the covalent radii's sum and at least 4 Å, or by 0.8 Å less once it's over the whole slab and pulled by under 0.2 eV/Å. One that does neither in 1.6 ps or 700 steps, or that nears the slab's next image, counts as not leaving. One that is clear counts as leaving if it has energy to spare. That is its kinetic energy along the normal, less the binding that remains and the numerical drift of the total energy, of which a hot molecule, or one with atoms that weren't kicked, is charged only its rise's share. The binding comes from the slab and the fragment calculated apart, each neutral and as it stands. Kicks are tried until one that takes it off and one that doesn't lie within 6%. That assumes that a stronger kick never does less, which can fail where the atom runs into others or can take them with it. Where that seemed likely, a weaker kick was tried too.", "limits": "This is one site and one direction, and counts only the first flight. What leaves is taken to be neutral, and the electrons stay in their lowest state that was found. Their total spin is free to change, which a real flight may be too quick for, and would then cost more. There are no vibrations, which would spread the threshold, and no spin–orbit coupling, which would lower it for a heavy open-shell atom. It isn't the ion energy at which sputtering begins, since an ion passes on only part of its energy, and that has to be turned outwards.", "check_against_measurements": "Three thresholds in r²SCAN were checked against electron-beam damage. A threshold's largest part is the energy to free an atom, which was checked by 24 elements' cohesive energies, without zero-point or spin–orbit terms. In r²SCAN those are a mean of 0.36 eV (6%) off, and the differences between elements 0.51 eV (25%), of which 94% have the right sign. The three thresholds meet the marks that were set beforehand, and those differences miss theirs, of 20%. Neither check has a surface of this sort, so it's unchecked.", "slab": "Hf₃₂F₆O₆₁, over 106 Å². The slab was cut from the bulk crystal, with 4 trilayers, of which the lowest is held. Its back is bare and relaxed. All that, and any count in its name, describes the surface as it was first made. A further search with nothing added, on learned potentials and then in DFT, found a rearranged form, which is the start here. Its energy against the first, in eV a cell, is -0.35 in r²SCAN+rVV10, -0.07 in RPBE and -0.15 in rev-vdW-DF2. Back bonds broken: 2 Hf–O. New ones: 2 Hf–O. A real surface needn't have this form. The modified layer is the lowest, in r²SCAN+rVV10 in our DFT code, of those that learned potentials proposed after 6,574 trial structures. A plasma leaves a layer that is less ordered, and often thicker. Its lattice is r²SCAN+rVV10's, from our DFT code. Its free atoms were relaxed in r²SCAN in VASP, to a largest force of 0.03 eV/Å.", "threshold_in_r²SCAN": {"eV": 21.1, "between_eV": [20.53, 21.6], "found": "as the middle of those two kicks, to within 2.5%", "the_Hf_leaves_just_above_it_as": "HfF₂O"}, "the_kicked_atoms": {"about": "In r²SCAN, before the kick. Bonds are judged by distance, up to 1.25 times the covalent radii's sum, but none is counted between a compound's cations, and only one for an H on a non-metal. Bader's charges scatter by about 0.1 e between like atoms.", "kicked_mass_Da": 216.5, "depth_of_the_Hf_under_the_highest_atom_Å": 1.21, "bonds_to_the_rest_Å": {"Hf–O": [1.95, 2.02, 2.04, 2.43], "F–Hf": [2.09, 2.19]}, "bonds_within_the_group_Å": {"Hf–F": [2.03, 2.13]}, "Bader_charges_e": {"the_kicked_Hf": 2.64, "the_whole_group": 1.17, "mean_of_the_atoms_that_hold_it": {"Hf": 2.67, "O": -1.3}}, "the_slab's_gap_on_these_k_points_eV": 4.29}, "frozen_removal_energy": {"about": "The energy to take the kicked atoms far away with every atom frozen, theirs and the slab's, as single points on the r²SCAN structure. The slab and the free atoms are each neutral, and each the lowest that a few starting spins led to. The other methods start from r²SCAN's electronic states, and only rVV10 has long-range dispersion. Nothing relaxes, so it's more than a desorption energy.", "eV": {"r²SCAN": 17.69, "r²SCAN+rVV10": 18.21, "PBEsol": 17.28, "RPBE": 14.9, "HSE06": 17.47}, "the_methods": "agree that it costs energy", "spread_eV": 3.31, "spread_%_of_r²SCAN's": 18.7, "moments_in_r²SCAN_μB": {"free HfF₂": 0, "the slab that is left": 2.0}}, "trials_in_r²SCAN": [{"kick_eV": 16.76, "outcome": "the Hf turned back", "after_fs": 346, "steps_calculated": 130, "highest_rise_of_the_group's_centre_Å": 3.55, "drift_of_the_total_energy_%_of_the_kick": 4.0}, {"kick_eV": 20.53, "outcome": "the Hf turned back", "after_fs": 263, "steps_calculated": 103, "highest_rise_of_the_group's_centre_Å": 4.3, "drift_of_the_total_energy_%_of_the_kick": 3.1}, {"kick_eV": 21.6, "outcome": "HfF₂O leaves", "after_fs": 231, "steps_calculated": 92, "highest_rise_of_the_group's_centre_Å": 5.47, "kinetic_energy_along_the_normal_eV": 2.57, "binding_that_remains_eV": 0.21, "spare_eV": 2.07, "drift_of_the_total_energy_%_of_the_kick": 2.0}, {"kick_eV": 22.73, "outcome": "HfF₂O leaves", "after_fs": 184, "steps_calculated": 78, "highest_rise_of_the_group's_centre_Å": 5.25, "kinetic_energy_along_the_normal_eV": 5.7, "binding_that_remains_eV": 0.23, "spare_eV": 5.22, "drift_of_the_total_energy_%_of_the_kick": 1.4}, {"kick_eV": 25.16, "outcome": "HfF₂O leaves", "after_fs": 148, "steps_calculated": 67, "highest_rise_of_the_group's_centre_Å": 4.99, "kinetic_energy_along_the_normal_eV": 9.4, "binding_that_remains_eV": 0.24, "spare_eV": 8.87, "drift_of_the_total_energy_%_of_the_kick": 1.4}], "the_slowest_flight_that_left": {"about": "In r²SCAN, after the kick of 21.6 eV. The rise, the kinetic energy and the pull are along the normal, for the centre of mass of the kicked atoms with any ligands that hung on them, less any that have broken away. Their moment is that within the PAW spheres, which hold only part of it.", "columns": ["fs", "rise_Å", "kinetic_energy_eV", "the_cell's_potential_energy_eV", "pull_back_eV_per_Å", "moment_μB"], "rows": [[13.4, 0.57, 19.13, 2.18, 6.45, 0.0], [24.27, 1.01, 16.24, 4.18, 6.66, 0.0], [38.31, 1.51, 13.07, 6.58, 6.0, 0.0], [55.64, 2.07, 9.97, 9.03, 5.29, 0.0], [73.23, 2.56, 7.67, 10.6, 3.56, 0.0], [92.89, 3.05, 6.56, 11.68, 2.73, 0.0], [113.37, 3.51, 4.82, 12.51, 3.6, 0.0], [140.59, 4.04, 3.82, 13.24, 3.56, 0.0], [169.65, 4.53, 2.84, 13.99, -0.02, 0.0], [201.2, 5.01, 2.59, 15.76, -1.58, 0.0]], "hardest_pull_eV_per_Å": 6.73, "at_a_rise_of_Å": 0.92, "as_HfF₂O_comes_clear": {"angle_from_the_normal_deg": 34, "kinetic_energy_of_its_sideways_motion_eV": 1.16, "kinetic_energy_of_its_rotation_and_vibration_eV": 1.2, "kinetic_energy_of_the_slab_eV": 2.11, "largest_move_of_an_atom_of_the_slab_Å": 2.07}}, "tests_of_the_method": {"The frozen removal energy in r²SCAN on a shifted 2×2 mesh": {"eV": 17.78, "difference_eV": 0.09, "difference_%": 0.5}}, "structure": {"about": "In Å, with atoms counted from 0.", "cell": [[10.179, 0.0, 0.0], [0.0, 10.368, 0.0], [0.0, 0.0, 24.3]], "symbols": ["O", "O", "O", "O", "O", "O", "O", "O", "Hf", "Hf", "Hf", "Hf", "Hf", "Hf", "Hf", "Hf", "O", "O", "O", "O", "O", "O", "O", "O", "O", "O", "O", "O", "O", "O", "O", "O", "Hf", "Hf", "Hf", "Hf", "Hf", "Hf", "Hf", "Hf", "O", "O", "O", "O", "O", "O", "O", "O", "O", "O", "O", "O", "O", "O", "O", "O", "Hf", "Hf", "Hf", "Hf", "Hf", "Hf", "Hf", "Hf", "O", "O", "O", "O", "O", "O", "O", "O", "O", "O", "O", "O", "O", "O", "O", "O", "Hf", "Hf", "Hf", "Hf", "Hf", "Hf", "Hf", "Hf", "O", "O", "O", "O", "O", "F", "F", "F", "F", "F", "F"], "positions": [[4.043, 3.686, 2.0], [4.043, 8.87, 2.0], [9.132, 3.686, 2.0], [9.132, 8.87, 2.0], [1.29, 1.035, 2.263], [1.29, 6.219, 2.263], [6.38, 1.035, 2.263], [6.38, 6.219, 2.263], [2.806, 4.949, 2.895], [2.806, 10.134, 2.895], [7.896, 4.949, 2.895], [7.896, 10.134, 2.895], [0.106, 2.399, 3.099], [0.106, 7.583, 3.099], [5.196, 2.399, 3.099], [5.196, 7.583, 3.099], [1.55, 3.67, 3.667], [1.55, 8.854, 3.667], [6.64, 3.67, 3.667], [6.64, 8.854, 3.667], [3.633, 1.3, 3.998], [3.633, 6.484, 3.998], [8.723, 1.3, 3.998], [8.723, 6.484, 3.998], [3.922, 3.98, 4.571], [3.919, 9.162, 4.598], [9.011, 3.973, 4.572], [9.004, 9.167, 4.589], [0.858, 1.609, 5.004], [0.865, 6.796, 4.997], [5.956, 1.596, 4.998], [5.953, 6.794, 4.992], [2.48, 2.8, 5.444], [2.47, 7.995, 5.472], [7.568, 2.8, 5.456], [7.552, 8.001, 5.463], [4.751, 0.227, 5.837], [4.735, 5.424, 5.813], [9.837, 0.228, 5.833], [9.847, 5.403, 5.808], [1.25, 4.173, 6.265], [1.256, 9.386, 6.274], [6.324, 4.18, 6.26], [6.314, 9.351, 6.318], [3.186, 1.298, 6.721], [3.178, 6.478, 6.717], [8.261, 1.28, 6.735], [8.275, 6.474, 6.705], [3.61, 3.836, 7.13], [3.599, 9.015, 7.208], [8.699, 3.809, 7.133], [8.666, 9.007, 7.163], [0.421, 0.959, 7.707], [0.431, 6.138, 7.67], [5.534, 1.0, 7.685], [5.538, 6.192, 7.672], [2.061, 4.928, 8.062], [2.059, 10.131, 8.095], [7.171, 4.951, 8.026], [7.162, 10.159, 8.098], [4.323, 2.42, 8.459], [4.367, 7.578, 8.529], [9.438, 2.397, 8.518], [9.387, 7.54, 8.455], [0.86, 3.558, 8.929], [0.811, 8.739, 8.86], [5.936, 3.608, 8.928], [5.892, 8.858, 9.018], [2.799, 1.319, 9.335], [2.792, 6.438, 9.348], [7.851, 1.314, 9.408], [7.887, 6.405, 9.314], [3.196, 3.929, 9.715], [3.11, 9.131, 9.837], [8.277, 3.929, 9.685], [8.29, 9.108, 9.763], [5.195, 1.651, 10.363], [5.134, 6.819, 10.4], [0.054, 1.635, 10.429], [0.016, 6.756, 10.346], [1.746, 2.743, 10.797], [1.554, 7.977, 10.733], [6.806, 2.83, 10.67], [6.614, 8.168, 10.946], [3.943, 0.253, 10.998], [3.735, 5.514, 11.017], [9.116, 0.056, 11.06], [8.782, 5.496, 11.005], [0.499, 9.396, 11.595], [5.261, 9.372, 11.746], [2.634, 1.362, 11.917], [2.648, 6.848, 11.924], [7.62, 6.73, 11.901], [7.772, 3.993, 12.113], [7.874, -1.0, 12.27], [7.799, 1.484, 11.93], [5.369, 4.207, 11.479], [2.698, 4.075, 12.148], [10.438, 4.198, 11.503]], "held_atoms": [0, 1, 2, 3, 4, 5, 6, 7, 8, 9, 10, 11, 12, 13, 14, 15, 16, 17, 18, 19, 20, 21, 22, 23], "kicked_atoms": [86, 94, 95], "direction_of_the_kick": [0, 0, 1], "moves_of_over_0.2_Å_by_the_end_of_the_trial_at_21.6_eV": {"Hf 36": [-0.16, 0.12, 0.01], "O 41": [-0.15, -0.17, 0.26], "O 49": [-0.05, 0.06, 0.32], "O 51": [-0.14, 0.07, 0.37], "O 53": [0.14, 0.21, 0.04], "O 55": [0.06, 0.18, 0.06], "Hf 57": [-0.14, -0.01, 0.22], "Hf 58": [0.11, 0.17, 0.01], "Hf 59": [-0.16, 0.19, 0.04], "Hf 61": [0.15, 0.09, 0.27], "Hf 63": [0.17, 0.14, 0.15], "O 64": [-0.07, 0.25, -0.01], "O 65": [-0.26, 0.35, 0.57], "O 66": [-0.16, 0.17, -0.02], "O 67": [0.13, 0.24, 0.43], "O 69": [0.25, -0.09, -0.08], "O 70": [-0.27, 0.16, 0.02], "O 71": [0.24, 0.14, 0.07], "O 73": [-0.31, 0.1, 0.41], "O 75": [-0.13, 0.0, 2.07], "O 77": [-0.12, 0.23, 0.33], "O 78": [0.01, 0.16, -0.15], "O 79": [0.08, 0.15, 0.38], "Hf 81": [-0.27, 0.34, 0.59], "Hf 82": [-0.22, 0.11, -0.19], "Hf 83": [-0.14, 0.23, 0.82], "Hf 86": [0.77, -1.28, 5.52], "O 88": [-0.08, -1.47, 3.95], "O 89": [-0.11, 0.28, 0.69], "O 90": [-0.15, -0.22, 0.11], "O 91": [-0.18, 0.15, 0.05], "O 92": [-0.27, -0.26, 0.08], "F 93": [-0.15, -0.24, -0.11], "F 94": [2.6, -0.63, 6.09], "F 95": [2.92, -0.98, 4.39], "F 96": [-0.13, 0.17, -0.01]}}, "run_times": ["r²SCAN relaxation in VASP (99 atoms): 1,192 s on 16 vCPUs (AMD EPYC).", "single point in VASP (r²SCAN), 7 runs (95 to 99 atoms): 135 to 1,349 s each on 16 vCPUs (AMD EPYC, Intel Xeon).", "single points of a free atom or molecule in VASP, in several spin states (r²SCAN), 4 runs (3 to 4 atoms): 100 to 224 s each on 16 vCPUs (AMD EPYC, Intel Xeon).", "a leg of a r²SCAN trajectory in VASP, 13 runs (99 atoms): 393 to 4,758 s each on 16 vCPUs (AMD EPYC, Intel Xeon).", "single points in VASP (r²SCAN, r²SCAN+rVV10, PBEsol, RPBE), 2 runs (96 to 99 atoms): 202 to 1,535 s each on 16 vCPUs (AMD EPYC, Intel Xeon).", "single points of a free atom or molecule in VASP, in several spin states (r²SCAN, r²SCAN+rVV10, PBEsol, RPBE) (3 atoms): 478 s on 16 vCPUs (AMD EPYC).", "r²SCAN single point in VASP, with Bader's charges by critic2 (99 atoms): 159 s on 16 vCPUs (Intel Xeon).", "single points in VASP (r²SCAN, HSE06), 2 runs (96 to 99 atoms): 865 to 4,515 s each on 16 vCPUs (AMD EPYC, Intel Xeon).", "single points of a free atom or molecule in VASP, in several spin states (r²SCAN, HSE06) (3 atoms): 613 s on 16 vCPUs (AMD EPYC)."]}